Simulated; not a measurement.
{"formula": "Cs4Pm3TmS8", "space_group": "R-3m", "property": "effective masses", "method": {"name": "r²SCAN+rVV10 without spin–orbit coupling or phonons, as the bare bands' conductivity masses, averaged over each edge's carriers at 300 K", "program": "Our DFT code and BoltzTraP2 26.3.1", "known_error": "We have no test with 4f electrons in the core, and in our tests against HSE06 with spin–orbit coupling, r²SCAN's mean masses were 8% off for the electrons of 12 semiconductors and 13% off for the holes of nine, which were mostly too light."}, "notes": ["A carrier's mass is the harmonic mean over directions.", "The distance to the next band is the least at one k-point, among the states within 0.1 eV of the edge.", "Real 4f levels, which are left out, can lie within the gap, and then take the place of a band edge.", "Spin–orbit coupling splits a degenerate valence top, and can make the holes' density-of-states mass lighter.", "The calculated cell is nearly 4 copies of a smaller one. That folds the bands, so the next band can be the same one, brought from another wavevector.", "The remaining notes are on the crystal's structure and ground state.", "Pm and Tm are calculated as trivalent, with their 4f electrons held in the core, so those moments and levels are left out. Their PAW files are pslibrary's, regenerated with an added f projector that was set by agreement with VASP.", "Tm's empty 4f level may really lie below the conduction band, and narrow the gap.", "The gap in r²SCAN+rVV10 is usually too narrow, unless a real 4f level lies inside it."], "values": {"electron_mass_mₑ": 0.53, "electron_masses_by_direction_mₑ": {"in the ab plane": 0.49, "along c": 0.62}, "electron_density_of_states_mass_mₑ": 0.98, "effective_density_of_conduction_states_at_300_K_per_cm3": 2.4e+19, "distance_to_the_next_conduction_band_eV": 0.01, "hole_mass_mₑ": 0.97, "hole_masses_by_direction_mₑ": {"in the ab plane": 0.7, "along c": 4.2}, "hole_density_of_states_mass_mₑ": 1.9, "effective_density_of_valence_states_at_300_K_per_cm3": 6.6e+19, "distance_to_the_next_valence_band_eV": 0.0}, "structure": {"cell": {"a": 8.261, "c": 24.122}, "sites": [["Cs", "3a", 0, 0, 0], ["Cs", "9e", 0.5, 0, 0], ["Pm", "9d", 0.5, 0, 0.5], ["Tm", "3b", 0, 0, 0.5], ["S", "6c", 0, 0, 0.2295], ["S", "18h", 0.1619, 0.8381, 0.5616]], "relaxed_in": "r²SCAN+rVV10", "starting_structure": "a calculated one from the Alexandria database"}, "ground_state": {"method": "r²SCAN+rVV10", "program": "our DFT code", "energy_above_hull_meV_per_atom": 8, "magnetic_order_without_4f_moments": "none"}, "notes_on_the_results": {"notes": ["Two bands meet at the valence top, to within 5 meV."]}, "run_times": {"this_property": ["Our DFT code, r²SCAN+rVV10 single point with band energies, 6 runs (16 atoms, 25 k-points): from 8 s (bands at 17 k-points) to 33 s (bands at 320 k-points) on 16 vCPUs, summing to 2.2 min.", "BoltzTraP2, band interpolation and Boltzmann transport (16 atoms, 9 bands, 586 irreducible k-points): 9 s on 4 vCPUs (Intel Xeon).", "Together these used 37 vCPU-minutes."]}}